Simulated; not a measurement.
{"formula": "IrCuZn", "space_group": "C2/m", "property": "Mössbauer parameters", "of": {"nucleus": "193Ir"}, "method": {"name": "r²SCAN", "program": "dft", "known_error": "These runs use's own PAW data, which differ from the ground state's."}, "notes": ["Spin–orbit coupling is left out, which can move the gradients at and beside Ir. In our tests it moved some heavy elements' by next to nothing, and Bi's in Bi₂Se₃ by over half."], "values": {"sites": {"Ir": {"isomer_shift_mm_per_s": -0.09, "quadrupole_splitting_mm_per_s": -1.57, "Vzz_1e21_V_per_m2": -9.38, "asymmetry": 0.74, "Vzz_axis": "at 72° to its shortest bond (to Ir)"}}}, "structure": {"cell": {"a": 8.413, "b": 3.796, "c": 5.264, "beta": 110.54}, "sites": [["Ir", "4i", 0.163, 0, 0.0816], ["Cu", "4i", 0.4988, 0, 0.7457], ["Zn", "4i", 0.1691, 0, 0.5856]], "relaxed_in": "r²SCAN", "starting_structure": "a calculated one from the Alexandria database"}, "ground_state": {"method": "r²SCAN", "program": "dft", "energy_above_hull_meV_per_atom": 98, "magnetic_order": "none"}, "notes_on_the_results": {"notes": ["The parameters are for atoms at rest. Velocities are for the γ ray of 73 keV. The splitting has the sign of eQVzz, for the ground level's tabulated quadrupole moment Q of +751 mb (Stone, IAEA, INDC(NDS)-0833, 2021).", "By Löwdin's projections in the DFT code, Ir's d orbitals hold 8.29 electrons, and dxy + dx²−y² − (dxz + dyz)/2 − dz² is −0.17, with z along the axis of Vzz. These counts move charge from anions to cations, so they compare only between sites with like neighbours, and to about 0.03 electron. A positive imbalance makes Vzz more positive, but uneven p orbitals, which aren't counted, often outweigh it.", "The isomer shift is against Ir metal, from the density at the nucleus by a straight line that is fitted to the measured shifts of 7 sites. So few sites make the known error itself unsure, and five of them are complex ions, which we calculated in salts of our own choice."]}, "run_times": {"this_property": ["r²SCAN single point with electric field gradients (6 atoms, 5,808 k-points): 74 s on 16 vCPUs (Intel Xeon).", "r²SCAN single point with electric field gradients on a coarser k-mesh as a check (6 atoms, 2,304 k-points): 1.7 min on 4 vCPUs (Intel Xeon).", "r²SCAN single point (6 atoms, 1,200 k-points): 69 s on 4 vCPUs (Intel Xeon).", "Together these used 31 vCPU-minutes."]}}